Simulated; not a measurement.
{"material": "amorphous Si₆₅Ge₂₆P₉ oxide", "family": "silicate glasses and oxynitrides", "design": {"base": "Si", "second": "Ge", "second_percent": 26, "third": "P", "third_percent": 9, "fourth": null, "fourth_percent": 0, "nitrogen": 0}, "nominal_atomic_percent": {"Ge": 8.54, "O": 67.16, "P": 2.96, "Si": 21.35}, "method": "The learned potential PET-MAD-S 1.6 cooled 6 melts of about 100 atoms (starting temperature 4100 to 4400 K) at 90 to 96 K/ps, with its pressure corrected to DFT's, to 45% of their starting temperature, and then to 300 K in a few ps. r²SCAN+rVV10 then relaxed each glass's atoms and volume at 0 K. Springs kept the hot anions from pairing. So fast a quench leaves more disorder than a real glass has, and the composition may really crystallise or unmix. VASP then calculated the cells in r²SCAN+rVV10 at one k-point, without spin. A cell counts as relaxed if no force is over 0.15 eV/Å. A learned potential proposes how the ions follow a strain or a field, and directions in which it slides are pinned. That can leave one cell's modulus a fifth too high. The moduli are Voigt's averages, an upper bound. Neighbours are counted within 1.32 times the cation's usual distance to its three nearest anions, and their means are over the cations. The mean bond length averages each kind of bond's median. The formation energy is from the elements' crystals and molecules, whose runs had their own cutoff and k-meshes, with no correction. The electrons' responses are plain r²SCAN's. The spectrum is of independent electrons on a finer mesh, with the empty bands raised by HSE06's shift. Tauc's line is fitted where α is 30,000 to 100,000 per cm, and no gap is given where it ends well below the cells' lowest transitions. The index is at 633 nm, from ε∞ in a finite field, with that spectrum's dispersion.", "check_against_measurements": {"summary": "Against measurements on dense films and bulk glasses of oxides and oxynitrides, this method's mean error, and its root-mean-square error in a change, were: density 1% low and 5% (45 cases); Young's modulus 18% low and 21% (29 cases); index 1% high and 3% (34 cases); dielectric constant κ 3% low and 37% (76 cases); Tauc gap 13% low and 23% (31 cases, and 1 with no value). Over amorphous materials of all sorts, they were 1% high and 2% for 50 bond lengths, and 1% high and 13% for 53 coordination numbers. No formation energy or thermal conductivity was compared.", "properties": {"density": {"bar": "met", "least_change_taken_as_resolved": "12%"}, "Young's modulus": {"bar": "missed, with an error in a change of 21% (23% among films), against a bar of 11% and 64% for predicting no change", "least_change_taken_as_resolved": "26%"}, "refractive index": {"bar": "missed, with an error in a change of 4.1% among films, against a bar of 3.5% and 19% for predicting no change", "least_change_taken_as_resolved": "7%"}, "dielectric constant κ": {"bar": "missed, with an error in a change of 37% (45% among films), against a bar of 15% and 90% for predicting no change", "least_change_taken_as_resolved": "57%"}, "Tauc gap": {"bar": "missed, with an error in a change of 23%, against a bar of 9% and 39% for predicting no change", "least_change_taken_as_resolved": "26%"}, "mean bond length": {"bar": "missed, with an error in a change of 2.7% among films, against a bar of 2% and 22% for predicting no change", "least_change_taken_as_resolved": "4%"}, "mean coordination number": {"bar": "missed, with an error in a change of 13% (15% among films), against a bar of 10% and 69% for predicting no change", "least_change_taken_as_resolved": "17%"}}}, "density_g_per_cm3": {"mean": 2.64, "standard_error": 0.035, "cells": 6}, "youngs_modulus_gpa": {"mean": 62.298, "standard_error": 0.728, "cells": 6}, "refractive_index": {"mean": 1.502, "standard_error": 0.008, "cells": 4}, "static_dielectric_constant": {"mean": 4.291, "standard_error": 0.092, "cells": 4}, "tauc_gap_ev": {"mean": 6.085, "standard_error": 0.164, "cells": 4}, "mean_coordination": {"mean": 4.041, "standard_error": 0.01, "cells": 6}, "mean_bond_length_angstrom": {"mean": 1.647, "standard_error": 0.002, "cells": 6}, "formation_energy_ev_per_atom": {"mean": -2.568, "standard_error": 0.007, "cells": 6}, "reuss_lower_bound_on_youngs_modulus_gpa": 54.099, "neighbours": {"Ge": {"O": {"number": 4.078, "median_distance_angstrom": 1.748}}, "O": {"Ge": {"number": 0.516, "median_distance_angstrom": 1.748}, "P": {"number": 0.179, "median_distance_angstrom": 1.55}, "Si": {"number": 1.28, "median_distance_angstrom": 1.62}}, "P": {"O": {"number": 4.0, "median_distance_angstrom": 1.55}}, "Si": {"O": {"number": 4.031, "median_distance_angstrom": 1.62}}}, "spectrum": {"note": "Near and below the gap it includes the defect states that so fast a quench leaves.", "photon_energy_ev": [5.1, 5.6, 6.1, 6.6, 7.1, 7.6, 8.1, 8.6, 9.1], "epsilon_2": [0.001, 0.012, 0.036, 0.115, 0.205, 0.393, 0.527, 0.615, 0.691]}, "notes_on_the_results": {"remarks": ["HSE06's highest filled and lowest empty levels at Γ, which may be a defect's, lie 5.18, 5.95, 5.35, 4.65 eV apart in the cells. It puts the six levels on each side of the gap 1.33 eV further apart, on average, than r²SCAN does.", "Tauc's line is fitted to the cells' mean r²SCAN spectrum of independent electrons, raised by that much, where α is 30,000 to 100,000 cm⁻¹. α first reaches 10,000 cm⁻¹ at 6.25 eV and 100,000 cm⁻¹ at 7.75 eV.", "The cells' own indices are 1.511, 1.479, 1.501, 1.516, and those cells' mean density is 2.605 g/cm³."]}, "run_times": ["melt and quench on the learned potential PET-MAD-S 1.6 (with VASP's single points, to correct its pressure), 6 runs (97 to 101 atoms): 6,385 to 9,418 s each on 4 vCPUs (AMD EPYC).", "r²SCAN+rVV10 relaxation in VASP, 6 runs (97 to 101 atoms): 367 to 2,192 s each on 16 vCPUs (AMD EPYC, Intel Xeon).", "r²SCAN response to a field in VASP, 4 runs (97 to 101 atoms): 1,136 to 2,696 s each on 16 vCPUs (AMD EPYC, Intel Xeon).", "r²SCAN response to a field in VASP (again, by damped steps, as the Born charges had missed their sum rule), 2 runs (97 to 100 atoms): 1,419 to 2,078 s each on 16 vCPUs (AMD EPYC, Intel Xeon).", "r²SCAN+rVV10 force constants in VASP, 4 runs (97 to 101 atoms): 908 to 1,862 s each on 16 vCPUs (AMD EPYC, Intel Xeon).", "r²SCAN+rVV10 elastic constants in VASP, 6 runs (97 to 101 atoms): 1,171 to 2,828 s each on 16 vCPUs (AMD EPYC).", "HSE06 levels in VASP, 4 runs (97 to 101 atoms): 108 to 306 s each on 16 vCPUs (AMD EPYC).", "r²SCAN optical spectrum in VASP, 4 runs (97 to 101 atoms): 426 to 684 s each on 16 vCPUs (AMD EPYC)."]}